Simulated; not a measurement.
{"material": "TaS₂ on 3C-SiC(001)", "family": "contacts to silicon carbide", "design": {"semiconductor": "3C-SiC", "face": "(001)", "contact": "TaS2"}, "name": "TaS₂ on 3C-SiC(001)", "semiconductor": "3C-SiC", "semiconductor_face": "(001)", "contact": "TaS2", "contact_structure": "relaxed from COD 9007815", "contact_space_group": "P6_3/mmc", "spin": "none, so any magnetic order is left out", "terminating_element": null, "segregated_element": null, "method": "Periodic cells of alternating semiconductor and contact, each with two interfaces and its own orientation of the contact, which takes the strain. The learned potential PET-MAD chose each cell's endings and arrangement. Our DFT code then relaxed all but the semiconductor's middle in r²SCAN (PAW, 480 eV). A barrier joins r²SCAN's Fermi level to the bulk's HSE06 band edges through the electrostatic potential in that middle, with spin–orbit coupling in the valence edge. It and the interface energy are means of the cell's two interfaces. The interface energy is against the bulk semiconductor and the strained contact, whose strain energy is the learned potential's, at the chemical potentials given, which are in the middle of any range that is left free, and against the pure element for any added atoms. That with no reservoir has each cell at the potentials that favour it least, of those that the two crystals allow. A relaxation has settled once its forces are under 0.12 eV/Å and the next step promises under 0.03 eV, or once they are under 0.35 eV/Å and two steps have gained under 0.03 eV.", "check_against_measurements": {"summary": "This method failed its comparison with measurements on such contacts. Against 8 published barriers of cleanly laid or reacted contacts on bare 6H-SiC, it was 0.39 eV off (root mean square), and 0.18 eV too high on average. Seven more, on oxygen-covered 3C-SiC, were 0.71 eV too low. Over all 15, the difference between two contacts was 0.51 eV off, which is worse than the 0.41 eV of predicting none, and had the right sign in only 12 of 23 pairs that differ by 0.2 eV or more. Most compounds, and interface energies, are unchecked. The calculated gaps are 0.11 to 0.14 eV under the measured ones in Hara's thesis (Kyoto University). So these values are this method's, and aren't known to be a real contact's.", "properties": {}}, "notes": ["with one cell, the barrier is that of the arrangement found, and another search could give a different one", "every interface is clean and at 0 K; the search lets the outer 3 to 4 Å of each crystal mix, which for a reactive metal can take up most or all of the contact, as that may be only 11 Å thick", "the search is short and can miss the lowest arrangement, and the barriers have no image lowering or band bending", "the k-mesh is shifted to leave out the zone's centre, so states at a band's very edge aren't sampled; a negative barrier means that the Fermi level lies in the band, and its size is rough", "VASP supplied the band edges' small steps from the k-mesh to the true extrema, and the spin–orbit shift"], "caution": "Some of these results are doubtful; see the notes after them.", "electron_barrier_eV": -0.14, "hole_barrier_eV": 2.36, "hse06_band_gap_eV": 2.22, "interface_energy_J_per_m2": 0.58, "interface_energy_with_no_reservoir_J_per_m2": 2.4, "values_are": "means over the cells", "cells_without_a_result": 0, "barrier_standard_error_eV": 0.27, "barrier_standard_error_is": "from the 0.27 eV by which such a contact's cells usually scatter", "chemical_potentials_against_the_elements_eV": {"Si": -0.36, "C": -0.36, "Ta": -1.79, "S": -0.89}, "cells": [{"contact_face": "(0001)", "contact_strains_percent": [6.6, 5.5], "area_angstrom2": 75.8, "formula": "C72S44Si80Ta14", "electron_barrier_eV": -0.14, "hole_barrier_eV": 2.36, "interface_energy_J_per_m2": 0.58, "rough_electron_barriers_at_the_semiconductors_upper_and_lower_faces_from_the_field_in_its_middle_eV": [-0.05, -0.23], "k_mesh": [4, 2, 1], "largest_force_eV_per_angstrom": 0.11, "relaxation_settled": true, "thickest_mixed_layer_angstrom": 0.0, "contact_atoms": 58, "contact_atoms_over_3.6_angstrom_from_the_semiconductors": 42, "structure_from_the_learned_potential": {"lattice_angstrom": [[-6.157, 0.0, 0.0], [-3.079, -12.314, 0.0], [1.157, -4.539, 38.507]], "species": ["S", "S", "S", "S", "S", "S", "S", "S", "S", "S", "S", "S", "S", "S", "S", "Si", "Si", "Si", "Si", "Si", "Si", "Si", "Si", "C", "C", "C", "C", "C", "C", "C", "C", "Si", "Si", "Si", "Si", "Si", "Si", "Si", "Si", "C", "C", "C", "C", "C", "C", "C", "C", "Si", "Si", "Si", "Si", "Si", "Si", "Si", "Si", "C", "C", "C", "C", "C", "C", "C", "C", "Si", "Si", "Si", "Si", "Si", "Si", "Si", "Si", "C", "C", "C", "C", "C", "C", "C", "C", "Si", "Si", "Si", "Si", "Si", "Si", "Si", "Si", "C", "C", "C", "C", "C", "C", "C", "C", "Si", "Si", "Si", "Si", "Si", "Si", "Si", "Si", "C", "C", "C", "C", "C", "C", "C", "C", "Si", "Si", "Si", "Si", "Si", "Si", "Si", "Si", "C", "C", "C", "C", "C", "C", "C", "C", "Si", "Si", "Si", "Si", "Si", "Si", "Si", "Si", "C", "C", "C", "C", "C", "C", "C", "C", "Si", "Si", "Si", "Si", "Si", "Si", "Si", "Si", "C", "C", "C", "C", "C", "C", "C", "C", "Si", "Si", "Si", "Si", "Si", "Si", "Si", "Si", "S", "S", "S", "S", "S", "S", "S", "S", "S", "S", "S", "S", "S", "S", "S", "Ta", "Ta", "Ta", "Ta", "Ta", "Ta", "Ta", "S", "S", "S", "S", "S", "S", "S", "S", "S", "S", "S", "S", "S", "S", "Ta", "Ta", "Ta", "Ta", "Ta", "Ta", "Ta"], "cartesian_positions_angstrom": [[-7.723, -10.5, -15.216], [-4.644, -1.711, -15.217], [-7.724, -6.984, -15.218], [-4.645, -5.228, -15.218], [-1.566, -3.467, -15.213], [-4.645, -8.744, -15.214], [-1.565, 0.052, -15.206], [-3.077, -1.534, -11.776], [-3.079, -4.614, -11.774], [-6.157, -7.688, -11.774], [-6.156, -10.767, -11.774], [-3.08, -10.769, -11.773], [-6.157, -4.61, -11.774], [-3.078, -7.693, -11.774], [-6.159, -1.532, -11.774], [-4.618, -4.612, -10.348], [-4.617, -1.533, -10.352], [-7.696, -10.768, -10.349], [-7.696, -7.688, -10.349], [-1.54, -4.61, -10.348], [-1.541, -1.532, -10.348], [-4.618, -10.769, -10.346], [-4.617, -7.691, -10.349], [-4.621, -3.072, -9.267], [-4.62, 0.005, -9.268], [-4.62, -6.153, -9.266], [-1.542, -6.15, -9.265], [-7.698, -9.229, -9.267], [-1.541, -3.072, -9.266], [-1.542, 0.005, -9.265], [-4.621, -9.23, -9.265], [-6.159, -3.075, -8.165], [-6.159, -6.152, -8.165], [-6.159, 0.004, -8.166], [-6.159, -9.232, -8.164], [-3.081, -3.075, -8.166], [-6.159, -12.31, -8.165], [-3.08, -9.231, -8.166], [-3.08, -6.151, -8.164], [-3.079, -10.771, -7.087], [-6.158, -4.614, -7.085], [-6.158, -7.692, -7.087], [-3.079, -7.692, -7.087], [-6.158, -1.536, -7.087], [-3.079, -1.536, -7.088], [-6.158, -10.772, -7.085], [-3.08, -4.613, -7.085], [-7.697, -10.774, -5.986], [-4.618, -4.616, -5.986], [-4.618, -10.773, -5.987], [-1.54, -1.538, -5.987], [-4.618, -7.695, -5.987], [-1.54, -4.616, -5.986], [-7.697, -7.695, -5.987], [-4.618, -1.538, -5.988], [-7.697, -9.235, -4.906], [-1.54, -6.157, -4.905], [-1.539, -3.077, -4.906], [-4.618, -9.234, -4.906], [-4.618, -6.156, -4.906], [-4.618, -3.077, -4.905], [-4.618, -0.0, -4.905], [-1.54, 0.001, -4.906], [-6.157, -12.314, -3.81], [-6.157, -9.236, -3.81], [-6.157, -6.157, -3.81], [-3.079, -12.314, -3.81], [-3.079, -9.236, -3.81], [-3.079, -6.157, -3.81], [-3.079, -3.079, -3.81], [-6.157, -3.079, -3.81], [-6.157, -10.775, -2.721], [-6.157, -7.696, -2.721], [-6.157, -4.618, -2.721], [-3.079, -10.775, -2.721], [-3.079, -7.696, -2.721], [-3.079, -4.618, -2.721], [-3.079, -1.539, -2.721], [-6.157, -1.539, -2.721], [-1.539, -1.539, -1.633], [-4.618, -10.775, -1.633], [-4.618, -7.696, -1.633], [-4.618, -1.539, -1.633], [-7.696, -10.775, -1.633], [-7.696, -7.696, -1.633], [-1.539, -4.618, -1.633], [-4.618, -4.618, -1.633], [-1.539, 0.0, -0.544], [-4.618, -9.236, -0.544], [-4.618, -6.157, -0.544], [-4.618, 0.0, -0.544], [-7.696, -9.236, -0.544], [-1.539, -6.157, -0.544], [-1.539, -3.079, -0.544], [-4.618, -3.079, -0.544], [-6.157, -3.079, 0.544], [-3.079, -12.314, 0.544], [-3.079, -9.236, 0.544], [-3.079, -3.079, 0.544], [-6.157, -12.314, 0.544], [-6.157, -9.236, 0.544], [-6.157, -6.157, 0.544], [-3.079, -6.157, 0.544], [-6.157, -1.539, 1.633], [-3.079, -10.775, 1.633], [-3.079, -7.696, 1.633], [-3.079, -1.539, 1.633], [-6.157, -10.775, 1.633], [-6.157, -7.696, 1.633], [-6.157, -4.618, 1.633], [-3.079, -4.618, 1.633], [-4.618, -4.618, 2.721], [-4.618, -1.539, 2.721], [-7.696, -10.775, 2.721], [-1.539, -4.618, 2.721], [-1.539, -1.539, 2.721], [-4.618, -10.775, 2.721], [-4.618, -7.696, 2.721], [-7.696, -7.696, 2.721], [-4.618, -3.079, 3.81], [-7.696, -12.314, 3.81], [-7.696, -9.236, 3.81], [-1.539, -3.079, 3.81], [-4.618, -12.314, 3.81], [-4.618, -9.236, 3.81], [-4.618, -6.157, 3.81], [-1.539, -6.157, 3.81], [-3.078, -6.158, 4.893], [-3.078, -3.08, 4.892], [-6.157, -12.316, 4.892], [-6.157, -6.159, 4.893], [-6.157, -3.08, 4.892], [-3.078, -12.315, 4.892], [-3.078, -9.237, 4.893], [-6.157, -9.237, 4.893], [-3.077, -1.541, 5.992], [-6.156, -7.698, 5.992], [-6.156, -4.62, 5.992], [-6.157, -1.54, 5.991], [-3.077, -10.777, 5.992], [-3.077, -4.619, 5.992], [-6.156, -10.777, 5.991], [-3.077, -7.698, 5.992], [-1.538, -1.543, 7.07], [-1.538, -4.621, 7.07], [-7.695, -7.698, 7.07], [-4.617, -4.622, 7.07], [-4.616, -10.778, 7.07], [-7.695, -10.778, 7.07], [-4.617, -1.543, 7.069], [-4.617, -7.7, 7.07], [-1.538, -3.083, 8.171], [-1.538, -0.003, 8.17], [-7.695, -12.318, 8.17], [-7.695, -9.238, 8.17], [-1.538, -6.16, 8.171], [-4.617, -9.239, 8.171], [-4.617, -3.082, 8.17], [-4.618, -6.161, 8.172], [0.001, -0.004, 9.25], [-3.078, -3.084, 9.251], [-3.077, -0.005, 9.251], [-6.156, -3.083, 9.252], [-3.076, -9.24, 9.251], [-6.156, -9.24, 9.252], [-3.076, -6.162, 9.25], [-6.156, -6.162, 9.253], [-6.156, -1.542, 10.675], [-3.075, -1.545, 10.676], [-3.076, -10.778, 10.675], [-6.153, -10.78, 10.675], [-3.074, -7.7, 10.676], [-3.079, -4.623, 10.675], [-6.153, -4.622, 10.678], [-6.156, -7.7, 10.678], [-7.597, -6.252, 14.177], [-1.44, -2.735, 14.18], [-7.597, -9.768, 14.183], [-4.518, -11.533, 14.186], [-4.518, -0.971, 14.187], [-4.517, -8.014, 14.189], [-4.517, -4.492, 14.19], [-2.467, -0.976, 15.684], [-8.624, -11.53, 15.684], [-5.546, -9.772, 15.684], [-2.466, -4.494, 15.682], [-5.547, -2.734, 15.683], [-2.466, -8.012, 15.682], [-5.547, -6.253, 15.682], [-4.517, -11.528, 17.176], [-7.596, -9.769, 17.175], [-4.517, -8.009, 17.176], [-1.438, -2.733, 17.174], [-4.517, -0.974, 17.176], [-7.595, -6.251, 17.172], [-4.517, -4.492, 17.176], [-6.563, -11.525, 20.302], [-3.484, -9.765, 20.302], [-6.563, -8.005, 20.303], [-3.484, -2.73, 20.306], [-0.406, -0.97, 20.302], [-3.484, -6.245, 20.306], [-6.564, -4.488, 20.306], [-2.456, -0.967, 21.793], [-8.614, -11.524, 21.792], [-5.536, -9.763, 21.792], [-2.454, -4.486, 21.798], [-5.537, -2.728, 21.796], [-2.455, -8.006, 21.793], [-5.538, -6.245, 21.796]]}, "structure_relaxed_in_r2scan": {"lattice_angstrom": [[-6.157, 0.0, 0.0], [-3.079, -12.314, 0.0], [1.136, -4.541, 38.486]], "species": ["S", "S", "S", "S", "S", "S", "S", "S", "S", "S", "S", "S", "S", "S", "S", "Si", "Si", "Si", "Si", "Si", "Si", "Si", "Si", "C", "C", "C", "C", "C", "C", "C", "C", "Si", "Si", "Si", "Si", "Si", "Si", "Si", "Si", "C", "C", "C", "C", "C", "C", "C", "C", "Si", "Si", "Si", "Si", "Si", "Si", "Si", "Si", "C", "C", "C", "C", "C", "C", "C", "C", "Si", "Si", "Si", "Si", "Si", "Si", "Si", "Si", "C", "C", "C", "C", "C", "C", "C", "C", "Si", "Si", "Si", "Si", "Si", "Si", "Si", "Si", "C", "C", "C", "C", "C", "C", "C", "C", "Si", "Si", "Si", "Si", "Si", "Si", "Si", "Si", "C", "C", "C", "C", "C", "C", "C", "C", "Si", "Si", "Si", "Si", "Si", "Si", "Si", "Si", "C", "C", "C", "C", "C", "C", "C", "C", "Si", "Si", "Si", "Si", "Si", "Si", "Si", "Si", "C", "C", "C", "C", "C", "C", "C", "C", "Si", "Si", "Si", "Si", "Si", "Si", "Si", "Si", "C", "C", "C", "C", "C", "C", "C", "C", "Si", "Si", "Si", "Si", "Si", "Si", "Si", "Si", "S", "S", "S", "S", "S", "S", "S", "S", "S", "S", "S", "S", "S", "S", "S", "Ta", "Ta", "Ta", "Ta", "Ta", "Ta", "Ta", "S", "S", "S", "S", "S", "S", "S", "S", "S", "S", "S", "S", "S", "S", "Ta", "Ta", "Ta", "Ta", "Ta", "Ta", "Ta"], "cartesian_positions_angstrom": [[-7.704, -10.502, -15.152], [-4.625, -1.704, -15.154], [-7.701, -6.988, -15.146], [-4.624, -5.217, -15.148], [-1.538, -3.467, -15.141], [-4.617, -8.737, -15.143], [-1.54, 0.055, -15.14], [-3.082, -1.537, -11.787], [-3.082, -4.616, -11.788], [-6.16, -7.698, -11.788], [-6.16, -10.773, -11.788], [-3.084, -10.774, -11.787], [-6.162, -4.619, -11.788], [-3.083, -7.694, -11.79], [-6.162, -1.537, -11.787], [-4.622, -4.619, -10.365], [-4.622, -1.538, -10.363], [-7.7, -10.773, -10.365], [-7.701, -7.694, -10.365], [-1.543, -4.615, -10.363], [-1.543, -1.537, -10.362], [-4.622, -10.775, -10.362], [-4.621, -7.699, -10.363], [-4.62, -3.08, -9.268], [-4.621, 0.002, -9.267], [-4.621, -6.158, -9.268], [-1.541, -6.154, -9.268], [-7.699, -9.233, -9.269], [-1.543, -3.076, -9.266], [-1.542, 0.001, -9.265], [-4.62, -9.237, -9.266], [-6.159, -3.078, -8.171], [-6.16, -6.157, -8.171], [-6.16, 0.002, -8.17], [-6.16, -9.234, -8.172], [-3.081, -3.078, -8.169], [-6.16, -12.313, -8.171], [-3.081, -9.235, -8.171], [-3.081, -6.157, -8.173], [-3.079, -10.773, -7.086], [-6.158, -4.618, -7.087], [-6.158, -7.696, -7.086], [-3.079, -7.695, -7.087], [-6.158, -1.539, -7.087], [-3.079, -1.538, -7.086], [-6.158, -10.773, -7.088], [-3.08, -4.619, -7.088], [-7.697, -10.774, -5.991], [-4.618, -4.618, -5.991], [-4.619, -10.774, -5.991], [-1.54, -1.539, -5.989], [-4.618, -7.696, -5.991], [-1.54, -4.619, -5.991], [-7.698, -7.698, -5.99], [-4.619, -1.539, -5.989], [-7.696, -9.236, -4.902], [-1.54, -6.158, -4.904], [-1.539, -3.08, -4.904], [-4.618, -9.235, -4.903], [-4.618, -6.157, -4.904], [-4.618, -3.079, -4.903], [-4.618, 0.002, -4.903], [-1.54, 0.002, -4.904], [-6.157, -12.314, -3.81], [-6.157, -9.236, -3.81], [-6.157, -6.157, -3.81], [-3.079, -12.314, -3.81], [-3.079, -9.236, -3.81], [-3.079, -6.157, -3.81], [-3.079, -3.079, -3.81], [-6.157, -3.079, -3.81], [-6.157, -10.775, -2.721], [-6.157, -7.696, -2.721], [-6.157, -4.618, -2.721], [-3.079, -10.775, -2.721], [-3.079, -7.696, -2.721], [-3.079, -4.618, -2.721], [-3.079, -1.539, -2.721], [-6.157, -1.539, -2.721], [-1.539, -1.539, -1.633], [-4.618, -10.775, -1.633], [-4.618, -7.696, -1.633], [-4.618, -1.539, -1.633], [-7.696, -10.775, -1.633], [-7.696, -7.696, -1.633], [-1.539, -4.618, -1.633], [-4.618, -4.618, -1.633], [-1.539, 0.0, -0.544], [-4.618, -9.236, -0.544], [-4.618, -6.157, -0.544], [-4.618, 0.0, -0.544], [-7.696, -9.236, -0.544], [-1.539, -6.157, -0.544], [-1.539, -3.079, -0.544], [-4.618, -3.079, -0.544], [-6.157, -3.079, 0.544], [-3.079, -12.314, 0.544], [-3.079, -9.236, 0.544], [-3.079, -3.079, 0.544], [-6.157, -12.314, 0.544], [-6.157, -9.236, 0.544], [-6.157, -6.157, 0.544], [-3.079, -6.157, 0.544], [-6.157, -1.539, 1.633], [-3.079, -10.775, 1.633], [-3.079, -7.696, 1.633], [-3.079, -1.539, 1.633], [-6.157, -10.775, 1.633], [-6.157, -7.696, 1.633], [-6.157, -4.618, 1.633], [-3.079, -4.618, 1.633], [-4.618, -4.618, 2.721], [-4.618, -1.539, 2.721], [-7.696, -10.775, 2.721], [-1.539, -4.618, 2.721], [-1.539, -1.539, 2.721], [-4.618, -10.775, 2.721], [-4.618, -7.696, 2.721], [-7.696, -7.696, 2.721], [-4.618, -3.079, 3.81], [-7.696, -12.314, 3.81], [-7.696, -9.236, 3.81], [-1.539, -3.079, 3.81], [-4.618, -12.314, 3.81], [-4.618, -9.236, 3.81], [-4.618, -6.157, 3.81], [-1.539, -6.157, 3.81], [-3.079, -6.157, 4.903], [-3.079, -3.077, 4.903], [-6.157, -12.315, 4.902], [-6.157, -6.158, 4.903], [-6.157, -3.077, 4.902], [-3.079, -12.314, 4.902], [-3.079, -9.235, 4.902], [-6.157, -9.238, 4.902], [-3.082, -1.538, 5.992], [-6.159, -7.698, 5.99], [-6.16, -4.617, 5.989], [-6.158, -1.538, 5.991], [-3.081, -10.775, 5.99], [-3.079, -4.617, 5.991], [-6.158, -10.777, 5.991], [-3.081, -7.696, 5.992], [-1.541, -1.54, 7.082], [-1.54, -4.62, 7.082], [-7.698, -7.698, 7.082], [-4.62, -4.616, 7.081], [-4.619, -10.775, 7.083], [-7.698, -10.776, 7.081], [-4.62, -1.54, 7.084], [-4.621, -7.695, 7.083], [-1.539, -3.08, 8.169], [-1.539, -0.001, 8.171], [-7.694, -12.314, 8.172], [-7.696, -9.238, 8.172], [-1.539, -6.16, 8.171], [-4.617, -9.235, 8.171], [-4.616, -3.079, 8.174], [-4.616, -6.154, 8.173], [0.001, -0.002, 9.272], [-3.076, -3.079, 9.273], [-3.078, 0.0, 9.273], [-6.158, -3.079, 9.272], [-3.078, -9.235, 9.273], [-6.156, -9.237, 9.273], [-3.076, -6.158, 9.273], [-6.157, -6.158, 9.273], [-6.152, -1.541, 10.687], [-3.08, -1.54, 10.687], [-3.073, -10.775, 10.685], [-6.159, -10.776, 10.688], [-3.074, -7.697, 10.687], [-3.072, -4.62, 10.686], [-6.16, -4.617, 10.686], [-6.158, -7.697, 10.686], [-7.607, -6.26, 14.151], [-1.45, -2.747, 14.152], [-7.609, -9.775, 14.152], [-4.528, -11.545, 14.154], [-4.529, -0.98, 14.154], [-4.529, -8.026, 14.156], [-4.53, -4.502, 14.156], [-2.489, -0.98, 15.652], [-8.642, -11.534, 15.652], [-5.566, -9.778, 15.652], [-2.49, -4.499, 15.652], [-5.562, -2.738, 15.652], [-2.488, -8.015, 15.652], [-5.563, -6.258, 15.652], [-4.521, -11.541, 17.139], [-7.601, -9.778, 17.139], [-4.523, -8.024, 17.14], [-1.443, -2.745, 17.137], [-4.523, -0.983, 17.141], [-7.599, -6.261, 17.138], [-4.523, -4.503, 17.141], [-6.572, -11.53, 20.356], [-3.496, -9.755, 20.358], [-6.566, -8.008, 20.354], [-3.498, -2.728, 20.36], [-0.409, -0.961, 20.356], [-3.497, -6.243, 20.36], [-6.568, -4.485, 20.353], [-2.441, -0.975, 21.839], [-8.608, -11.522, 21.839], [-5.536, -9.772, 21.84], [-2.436, -4.49, 21.838], [-5.542, -2.733, 21.84], [-2.437, -8.009, 21.838], [-5.543, -6.249, 21.84]]}}], "notes_on_the_results": {"notes": ["at electron barriers under 0.02 eV the Fermi level is inside r²SCAN's own conduction band, whose electrons may hold the barrier up", "the search could add or remove atoms at the chemical potentials given, as if from a reservoir, and the interface energy includes what that gained; had the two crystals been their only source, with pure elements left over, the same cells would give 2.40 J/m², or less if those elements reacted in turn"]}, "run_times": ["structure search with the learned potential PET-MAD (210 atoms): 1,282 s on 16 vCPUs (AMD EPYC).", "r²SCAN relaxation in our DFT code (210 atoms): 269 s on 16 vCPUs (AMD EPYC).", "r²SCAN single point in our DFT code (210 atoms): 428 s on 16 vCPUs (Intel Xeon)."]}